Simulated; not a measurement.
{"formula": "CdTe", "space_group": "P6_3mc", "property": "Seebeck coefficient against doping and temperature", "of": {"carriers": "electrons"}, "method": {"name": "Boltzmann equation at a constant relaxation time, on HSE06's bands with spin–orbit coupling, as our own script fitted them to its levels and r²SCAN's", "program": "The DFT code and BoltzTraP2 26.3.1"}, "notes": ["BoltzTraP2 interpolated the bands from 62 k-points that symmetry leaves distinct, and misses further points near the edges by about 2 meV.", "Each mass is that of one parabolic band with as many electrons and the same conductivity or Seebeck coefficient.", "The values without an axis are for grains of all orientations side by side.", "While one sign of carrier conducts, the coefficient depends on how the relaxation time changes with energy, and not on its length. The second set of values has scattering in proportion to the density of states, which in doped crystals missed measurements by more, nearly always falling short, and sometimes had the wrong sign.", "The highest power factor is sought among the dopings of 10¹⁷ to 10²¹ per cm³ that give the coefficient the carriers' own sign, and leave the Fermi level within 0.5 eV of the gap.", "Doping only moves the Fermi level in the static crystal's bands, which is crude at 10²¹ per cm³. Phonon drag and polarons are left out, and whether the crystal can be so doped or so heated isn't calculated.", "The remaining notes are on the crystal's structure and ground state.", "The gap in r²SCAN+rVV10 is typically 20 to 30% too narrow, by our tests.", "With spin–orbit coupling a gap in r²SCAN+rVV10 is usually too narrow, so it needn't be nearer the real one than the gap without."], "caution": "Some of these results are doubtful; see the notes after them.", "values": {"net_doping_per_cm3": [1e+18, 1e+19, 1e+20, 1e+21], "seebeck_coefficient_microvolt_per_K": {"300 K": [-206, -67, null, null], "600 K": [-294, -125, null, null], "900 K": [-351, -170, null, null]}, "seebeck_coefficient_with_scattering_by_density_of_states_microvolt_per_K": {"300 K": [-157, -36, null, null], "600 K": [-238, -76, null, null], "900 K": [-289, -111, null, null]}, "seebeck_coefficient_by_axis_microvolt_per_K": {"a": {"300 K": [-205, -67, null, null], "600 K": [-294, -124, null, null], "900 K": [-350, -170, null, null]}, "c": {"300 K": [-206, -68, null, null], "600 K": [-295, -125, null, null], "900 K": [-352, -171, null, null]}}, "conductivity_over_relaxation_time_1e18_per_ohm_m_s": {"300 K": [0.26, 2.3, null, null], "600 K": [0.24, 2.2, null, null], "900 K": [0.22, 2.0, null, null]}, "conductivity_over_relaxation_time_by_axis_1e18_per_ohm_m_s": {"a": {"300 K": [0.25, 2.2, null, null], "600 K": [0.23, 2.1, null, null], "900 K": [0.21, 1.9, null, null]}, "c": {"300 K": [0.29, 2.5, null, null], "600 K": [0.26, 2.4, null, null], "900 K": [0.24, 2.3, null, null]}}, "undoped_seebeck_coefficient_microvolt_per_K": {"900 K": -532}, "undoped_seebeck_coefficient_with_scattering_by_density_of_states_microvolt_per_K": {"900 K": -742}, "undoped_seebeck_coefficient_by_axis_microvolt_per_K": {"a": {"900 K": -514}, "c": {"900 K": -562}}, "undoped_conductivity_over_relaxation_time_1e18_per_ohm_m_s": {"900 K": 0.0011}, "undoped_conductivity_over_relaxation_time_by_axis_1e18_per_ohm_m_s": {"a": {"900 K": 0.0011}, "c": {"900 K": 0.0012}}, "undoped_carriers_of_each_sign_per_cm3": {"900 K": 4200000000000000.0}, "fermi_level_above_the_conduction_band_bottom_eV": {"300 K": [0.02, 0.15, null, null], "600 K": [-0.04, 0.13, null, null], "900 K": [-0.12, 0.1, null, null]}, "conductivity_mass_in_electron_masses": {"300 K": [0.11, 0.12, null, null], "600 K": [0.12, 0.13, null, null], "900 K": [0.13, 0.14, null, null]}, "seebeck_mass_in_electron_masses": {"300 K": [0.1, 0.11, null, null], "600 K": [0.1, 0.11, null, null], "900 K": [0.11, 0.11, null, null]}, "highest_power_factor_over_relaxation_time_1e10_W_per_m_K2_s": {"300 K": 1.2, "600 K": 3.4, "900 K": 6.1}, "doping_at_that_power_factor_per_cm3": {"300 K": 3e+18, "600 K": 8e+18, "900 K": 2e+19}, "seebeck_coefficient_at_that_power_factor_microvolt_per_K": {"300 K": -130, "600 K": -136, "900 K": -135}, "gap_of_these_bands_eV": 1.32}, "structure": {"cell": {"a": 4.605, "c": 7.55}, "sites": [["Cd", "2b", "1/3", "2/3", 0], ["Te", "2b", "1/3", "2/3", 0.3742]], "relaxed_in": "r²SCAN+rVV10", "starting_structure": "a calculated one from the Materials Project"}, "ground_state": {"method": "r²SCAN+rVV10", "program": "dft", "energy_above_hull_meV_per_atom": 0, "magnetic_order": "none"}, "notes_on_the_results": {"notes": ["The bands are r²SCAN's, corrected by a fit to HSE06's own levels at 44 k-points. Near the edges the fit misses a point that is left out of it by about 1 meV, on average.", "The bands have a gap of 1.32 eV, against a gap of 1.01 eV in r²SCAN with spin–orbit coupling.", "Within 0.3 eV of their bottom, the conduction bands have minima at Γ (one valley).", "The undoped values hang on the gap, and the coefficient above all on the assumption that electrons and holes have the same relaxation time. At 900 K they hold only for a perfect crystal, since a real one's defects can outnumber so few carriers. At 300 and 600 K the gap is too wide for the sums to give them.", "A null Seebeck coefficient at one doping is where the Fermi level would lie over 0.5 eV beyond the gap, which wasn't calculated."], "on_the_method": {"known_error": "In our only tests with gaps over 1 eV in r²SCAN, on three oxides and TiCoSb, whose gaps reach 2.2 eV, it fell short of all 14 measured coefficients, typically by a third."}}, "run_times": {"this_property": ["r²SCAN single point, 2 runs (4 atoms): 6 s (75 k-points) and 7 s (320 k-points) on 4 vCPUs (AMD EPYC).", "r²SCAN single point with band energies, 2 runs (4 atoms, 75 k-points): 6 s (bands at 3 k-points) and 10 s (bands at 60 k-points) on 4 vCPUs (AMD EPYC).", "r²SCAN+SOC single point with band energies, 5 runs (4 atoms, 75 k-points): from 13 s (bands at 3 k-points) to 27 s (bands at 30 k-points) on 4 vCPUs (Intel Xeon), summing to 1.7 min.", "Gaussian-process model of a hybrid's correction to the bands, 3 runs: 1 to 2 s each on 4 vCPUs (AMD EPYC), summing to 4 s.", "HSE06+SOC single point with band energies, 2 runs (4 atoms, 48 k-points, light settings): 1.7 min (bands at 20 k-points) and 1.7 min (bands at 16 k-points) on 16 vCPUs (AMD EPYC).", "BoltzTraP2, band interpolation and Boltzmann transport (4 atoms, 12 bands, 62 irreducible k-points): 10 s on 4 vCPUs (AMD EPYC).", "BoltzTraP2, band interpolation and search for valleys (4 atoms, 12 bands, 62 irreducible k-points): 8 s on 4 vCPUs (AMD EPYC).", "Together these used 64 vCPU-minutes."]}}